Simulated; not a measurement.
{"formula": "Mg2TiO4", "space_group": "Pbam", "property": "relaxed structure and formation energy", "method": {"name": "r²SCAN", "program": "dft", "known_error": "On oxides and halides in our tests, it missed measured formation enthalpies by 0.07 eV per atom and volumes by 1% on average. Its competing phases and elements may have used any of our builds. Put on one zero, their energies agreed within 0.13 meV per atom in nine of ten, but about one magnetic run in fifty ended in another state."}, "notes": ["A learned potential took the relaxation's first steps, and DFT finished it. No distortion of lower symmetry was looked for, except any that an order of spins or orbitals brings, so the crystal may be unstable against one.", "The hull is built from a list of measured and predicted phases of these elements, in the same method. Most of those were relaxed by a learned potential and then loosely by DFT, which in a few left the potential's cell as it was.", "In our tests the cohesive energies of 22 transition metals missed by 0.4 eV per atom on average, and a compound carries its elements' errors in proportion.", "A label such as O1 counts that element's sites, in the structure's order.", "The formation energy is relative to hcp Mg, ω-Ti (lower in r²SCAN than its usual form) and O₂ molecules.", "In a wide-gap oxide of Ti, V, Nb, Ta, Mo or W, the gap in r²SCAN is typically 0 to 15% below the measured edge of absorption, by our tests."], "values": {"formation_energy_eV_per_atom": -3.097, "energy_above_hull_meV_per_atom": 67, "cohesive_energy_eV_per_atom": 5.88, "band_gap_eV": 3.02, "gap_is_direct": true, "least_direct_gap_eV": 3.02, "density_g_per_cm3": 3.74, "volume_Å3_per_atom": 10.19, "magnetic_order": "none", "dimensions_of_bonding": 3, "is_polar": false, "nearest_neighbours_Å": {"Ti–O": 1.96, "Mg–O": 2.02}, "neighbours": {"Mg": "6 O at 2.02 to 2.23 Å [MgO₆ octahedron, uneven bonds, angles 77 to 116°]", "Ti": "6 O (4 at 1.96 and 2 at 1.97 Å) [TiO₆ octahedron, angles 83 to 97°]", "O1": "2 Ti at 1.96 Å and 2 Mg at 2.02 and 2.23 Å", "O2": "1 Ti at 1.97 Å and 4 Mg (2 at 2.05 and 2 at 2.17 Å)"}, "shortest_distances_of_other_pairs_Å": {"Mg–Mg": 2.66, "Ti–Ti": 2.94, "Mg–Ti": 3.14}, "lowest_mixture_of_other_formulas": [{"formula": "MgTiO3", "space_group": "R-3", "share_of_atoms": 0.714, "formation_energy_eV_per_atom": -3.241, "structure_is_from": "the Materials Project"}, {"formula": "MgO", "space_group": "Fm-3m", "share_of_atoms": 0.286, "formation_energy_eV_per_atom": -2.973, "structure_is_from": "the Materials Project"}], "energy_above_that_mixture_meV_per_atom": 67}, "measured": ["Measured on Mg2TiO4 (Fd-3m): density 3.53 g/cm³ (298 K).", "Measured on Mg2TiO4 (Fd-3m): density 3.52 g/cm³ (293 K).", "Measured on Mg2TiO4 (spinel, Fd-3m): density 3.53 g/cm³ (X-ray density).", "Measured on Mg2TiO4 (Fd-3m): formation enthalpy -2164 kJ/mol (298 K).", "Measured on Mg2TiO4 (Fd-3m): formation enthalpy -3.203 eV/atom (298 K).", "Measured on Mg2TiO4 (Fd-3m): formation enthalpy -2165 kJ/mol (298 K)."], "structure": {"cell": {"a": 5.089, "b": 9.532, "c": 2.941}, "sites": [["Mg", "4g", 0.0209, 0.2903, 0], ["Ti", "2b", 0, 0, 0.5], ["O", "4g", 0.2095, 0.0786, 0], ["O", "4h", 0.206, 0.8245, 0.5]], "relaxed_in": "r²SCAN", "before_relaxation": {"source": "a calculated one from the Alexandria database", "space_group": "Pbam", "cell": {"a": 5.148, "b": 9.636, "c": 2.966}, "sites": [["Mg", "4g", 0.0206, 0.2905, 0], ["Ti", "2b", 0, 0, 0.5], ["O", "4g", 0.2094, 0.0782, 0], ["O", "4h", 0.206, 0.8245, 0.5]]}}, "notes_on_the_results": {"notes": ["Through its 6 O, Mg shares faces with 2 Mg, edges with 2 Mg and 2 Ti, and corners with 4 Mg (Mg–O–Mg 140°) and 4 Ti. Through its 6 O, Ti shares edges with 4 Mg and 2 Ti, and corners with 8 Mg.", "Another structure of this formula, one from the Materials Project in space group P4_122, lies 62 meV per atom below the crystal. That structure has a formation energy of −3.159 eV per atom and 10.7 Å³ per atom, and is listed with 28 atoms in its primitive cell. On its own mesh of k-points, that structure's gap is 4.0 eV in r²SCAN.", "No moments survive from a start with parallel spins.", "The band gap is direct, at Γ."]}, "run_times": {"relaxation_and_ground_state": ["The learned potential PET-MAD, first guess at the structure, which DFT may not use (14 atoms): 12 s on 4 vCPUs (Intel Xeon).", "r²SCAN single point, 2 runs (14 atoms): 11 s (270 k-points) and 12 s (64 k-points, spin-polarised) on 4 vCPUs (AMD EPYC).", "r²SCAN relaxation (14 atoms, 64 k-points, 5 steps): 11 s on 4 vCPUs (AMD EPYC).", "r²SCAN single point with band energies, 2 runs (14 atoms, 64 k-points): 6 s (bands at 4 k-points) and 16 s (bands at 98 k-points) on 4 vCPUs (AMD EPYC).", "Together these used 4.5 vCPU-minutes."]}}